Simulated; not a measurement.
{"formula": "ThNI", "space_group": "P4/nmm", "property": "point defect", "of": {"defect": "interstitial H"}, "method": {"name": "r²SCAN+rVV10 supercell at one k-point, searched from several starting structures in PBEsol, corrected for its size, and set against HSE06's band edges", "program": "VASP 6.6.1, with our DFT code for the band edges and the permittivity, and pydefect 0.10.1 for the correction", "known_error": "Hydrogen's levels were 0.07 eV from measured ones on average in eight semiconductors, though in wide gaps it came out deep where a shallow state is also seen; formation energies were 0.5 eV off for Schottky and Frenkel pairs, nearly all in halides, and a like calculation of neutral oxygen vacancies was 0.8 eV off."}, "notes": ["Only a few of its possible places were calculated, so a lower one may have been missed. Only the nearest neighbours are listed, so longer bonds may be left out. HSE06 often makes so wide a gap too narrow, by a few tenths of an eV or, in the widest, by over 2 eV, so levels may lie further from one edge or both than is given, and one just inside the true gap may be missed. The edges' error also passes into the formation energies of charged states, and of those with a shallow or localised carrier.", "The remaining notes are on the crystal's structure and ground state.", "The gap in r²SCAN+rVV10 is typically 20 to 30% too narrow, by our tests.", "With spin–orbit coupling a gap in r²SCAN+rVV10 is usually too narrow, so it needn't be nearer the real one than the gap without."], "caution": "Some of these results are doubtful; see the notes after them.", "structure": {"origin_choice": 2, "cell": {"a": 4.108, "c": 9.267}, "sites": [["Th", "2c", 0.25, 0.25, 0.1227], ["N", "2a", 0.75, 0.25, 0], ["I", "2c", 0.25, 0.25, 0.6643]], "relaxed_in": "r²SCAN+rVV10", "starting_structure": "a calculated one from the Materials Project"}, "values": {"host_band_gap_eV": 3.71, "stable_charges": [1, -1], "transition_levels": [{"charges": "+1/-1", "above_valence_band_eV": 2.4, "below_conduction_band_eV": 1.32}], "formation_energy_with_fermi_level_at_valence_band_top_eV": {"+1": -0.45, "0": 2.7, "-1": 4.34}, "formation_energy_with_fermi_level_in_mid_gap_eV": 1.4, "growth_for_these_energies": {"favours_the_defect": "most", "chemical_potentials_from_elements_at_0_K_eV": {"H": -0.71}, "in_equilibrium_with": ["H₂ gas at 1000 K and 1 bar"]}}, "ground_state": {"method": "r²SCAN+rVV10", "program": "our DFT code", "energy_above_hull_meV_per_atom": 0, "magnetic_order": "none"}, "notes_on_the_results": {"notes": ["Charges from +1 to −1 were calculated, in a supercell of 48 atoms whose images lie 11.6 Å apart. There, at one k-point, VASP relaxed nine defect structures with PBEsol, and then, with r²SCAN+rVV10, the best at each charge that the defect held. A relaxation stops, often at its first step in the second functional, once it is predicted to gain under 4 meV more in the first or 8 meV in the second, and that gain is counted. One that runs out of steps may have up to 50 meV left. The size correction (after Kumagai and Oba) uses a static permittivity of 7 to 22 by axis.", "Aligned by the mean electrostatic potential, HSE06's valence-band top lies 0.37 eV below r²SCAN+rVV10's, and its conduction-band bottom 0.30 eV above r²SCAN+rVV10's, whose gap is 3.04 eV with the supercell's settings. These values leave out spin–orbit coupling, which narrows the ground state's gap by 0.24 eV. Unless it is said below, a deep level stays put while those edges move, so its depth changes by that edge's shift.", "The level (+1/−1) takes more than one electron at once (negative U), and there the charge 0 lies 0.75 eV higher.", "At a charge of +1, it has 1 N at 1.05 Å. At a charge of −1, it has 1 Th at 2.12 Å.", "Much of the conduction-band bottom lies on Th, whose 5f levels r²SCAN+rVV10 misplaces, so the defect's levels are less sure than usual.", "H₂ is taken as no richer than at 1000 K and 1 bar, and all else is at 0 K. Steam and hydrogen's other gaseous compounds are counted only as solids at 0 K, so in a crystal that hydrogen reduces easily the true formation energy is higher. With the Fermi level less than 0.45 eV above the valence-band top its energy is below zero, so it would form until it had pushed the Fermi level back."]}, "run_times": {"this_property": ["Our DFT code, r²SCAN single point, 2 runs (6 atoms): 3 s (64 k-points) and 8 s (256 k-points) on 4 vCPUs (Intel Xeon).", "Our DFT code, r²SCAN single point with band energies, 3 runs (6 atoms): from 4 s (64 k-points, bands at 10 k-points) to 9 s (64 k-points, bands at 55 k-points) on 4 vCPUs (Intel Xeon), summing to 18 s.", "Our DFT code, HSE06 single point with band energies (6 atoms, 36 k-points, bands at 2 k-points): 18 s on 16 vCPUs (Intel Xeon).", "Our DFT code, r²SCAN DFPT Γ-point phonons, permittivity and Born charges with their ground state (6 atoms, 64 k-points, 64-point k-mesh for the field's response in a reduced basis): 2.0 min on 4 vCPUs (Intel Xeon).", "pydefect, finite-size charge corrections, 13 runs: 2 to 3 s each on 4 vCPUs (AMD EPYC), summing to 33 s.", "Its runs, timed or not, include those on the perfect crystal, and any on an element, but not those behind its hull of competing phases."]}}